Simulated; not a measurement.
{"series": "Cl on O in rutile GeO₂", "what_changes": "the dopant's concentration, and with it the shape of its ordered array", "about": "These values are gathered from the members' own records, and the series may have further members that aren't given here. A pair of members is compared in the methods that have both. The methods disagree on it if two put it in opposite orders, each by more than any stated margin, and it's otherwise too close to tell if one is within that margin. Signs are counted likewise. A percentage is null where the mean size is within the margin. Agreement between methods doesn't show that they're right.", "quantities": [{"quantity": "free electrons for each dopant, with holes negative", "methods_and_checks": ["Plane-wave PAW calculations in VASP 6.6.1 (our patched build) of ordered supercells with the undoped lattice, on r²SCAN's structures (with rVV10 in a layered host), with no spin–orbit coupling. Our own script unfolds their bands onto the host's."], "members": [{"member": "1.04% of the O sites (7.5×10²⁰ cm⁻³)", "r²SCAN": 1.0, "TASK": 1.0, "LAK": 1.0}, {"member": "2.08% of the O sites (1.5×10²¹ cm⁻³)", "HSE06": 1.0, "r²SCAN": 1.0, "TASK": 1.0, "LAK": 1.0}, {"member": "3.12% of the O sites (2.2×10²¹ cm⁻³)", "HSE06": 1.0, "r²SCAN": 1.0, "TASK": 1.0, "LAK": 1.0}], "agreement": {"margin": 0.15, "all methods": {"on_each_member's_sign": {"agree": 3, "disagree": 0}, "on_each_pair's_order": {"agree": 0, "disagree": 0, "too_close_to_tell": 3}}, "TASK against r²SCAN": {"on_each_member's_sign": {"agree": 3, "disagree": 0}, "on_each_pair's_order": {"agree": 0, "disagree": 0, "too_close_to_tell": 3}, "mean_difference": 0.0, "mean_absolute_difference_as_percent_of_the_mean_size": 0.0, "mean_absolute_difference_in_changes_between_members_as_percent_of_their_mean_size": null}, "LAK against r²SCAN": {"on_each_member's_sign": {"agree": 3, "disagree": 0}, "on_each_pair's_order": {"agree": 0, "disagree": 0, "too_close_to_tell": 3}, "mean_difference": 0.0, "mean_absolute_difference_as_percent_of_the_mean_size": 0.0, "mean_absolute_difference_in_changes_between_members_as_percent_of_their_mean_size": null}, "HSE06 against r²SCAN": {"on_each_member's_sign": {"agree": 2, "disagree": 0}, "on_each_pair's_order": {"agree": 0, "disagree": 0, "too_close_to_tell": 1}, "mean_difference": 0.0, "mean_absolute_difference_as_percent_of_the_mean_size": 0.0, "mean_absolute_difference_in_changes_between_members_as_percent_of_their_mean_size": null}}}, {"quantity": "the change in the gap between the host's band edges, at the undoped lattice, in eV", "methods_and_checks": ["Plane-wave PAW calculations in VASP 6.6.1 (our patched build) of ordered supercells with the undoped lattice, on r²SCAN's structures (with rVV10 in a layered host), with no spin–orbit coupling. Our own script unfolds their bands onto the host's. None of these functionals has the carriers' dynamical screening, which narrows a real doped crystal's gap, and only the hybrid has part of their exchange. The gap's narrowing by carriers missed our check: for Si in β-Ga₂O₃ and Zn in GaAs, HSE06 gave only about 12% of that inferred from measurements, and the meta-GGAs about 5%. For 11 isovalent dopants in tetrahedral hosts and In₂O₃, HSE06's change of gap, with the lattice free, always had the measured sign, and a median error of 0.02 eV, or 18% (15 to 34% in the meta-GGAs). It missed our check on the differences between one host's dopants. The array's shape matters. For 147 dopants in two shapes of cell, scaled to one concentration, r²SCAN's change of gap differed by a median of 0.012 eV (28% of it), and for one in ten by over 0.04 eV, or more than its own size. The edges are the host's own, at Γ and at Γ, and each is the mean of any states that the dopant splits, at one k-point of the cell. Its own states, a split-off one or another valley may lie further into the gap."], "members": [{"member": "1.04% of the O sites (7.5×10²⁰ cm⁻³)", "r²SCAN": -0.008, "TASK": -0.022, "LAK": -0.005}, {"member": "2.08% of the O sites (1.5×10²¹ cm⁻³)", "HSE06": -0.151, "r²SCAN": -0.009, "TASK": -0.04, "LAK": -0.003}, {"member": "3.12% of the O sites (2.2×10²¹ cm⁻³)", "HSE06": -0.22, "r²SCAN": -0.025, "TASK": -0.061, "LAK": -0.014}], "agreement": {"margin": 0.01, "all methods": {"on_each_member's_sign": {"agree": 1, "disagree": 0, "too_close_to_tell": 2}, "on_each_pair's_order": {"agree": 1, "disagree": 0, "too_close_to_tell": 2}}, "TASK against r²SCAN": {"on_each_member's_sign": {"agree": 1, "disagree": 0, "too_close_to_tell": 2}, "on_each_pair's_order": {"agree": 2, "disagree": 0, "too_close_to_tell": 1}, "mean_difference": -0.027, "mean_absolute_difference_as_percent_of_the_mean_size": 192.9, "mean_absolute_difference_in_changes_between_members_as_percent_of_their_mean_size": 129.4}, "LAK against r²SCAN": {"on_each_member's_sign": {"agree": 1, "disagree": 0, "too_close_to_tell": 2}, "on_each_pair's_order": {"agree": 1, "disagree": 0, "too_close_to_tell": 2}, "mean_difference": 0.00667, "mean_absolute_difference_as_percent_of_the_mean_size": 47.6, "mean_absolute_difference_in_changes_between_members_as_percent_of_their_mean_size": 47.1}, "HSE06 against r²SCAN": {"on_each_member's_sign": {"agree": 1, "disagree": 0, "too_close_to_tell": 1}, "on_each_pair's_order": {"agree": 1, "disagree": 0}, "mean_difference": -0.168, "mean_absolute_difference_as_percent_of_the_mean_size": 991.2, "mean_absolute_difference_in_changes_between_members_as_percent_of_their_mean_size": 331.3}}}, {"quantity": "the change in the gap once the lattice is free, in eV", "methods_and_checks": ["Plane-wave PAW calculations in VASP 6.6.1 (our patched build) of ordered supercells with the undoped lattice, on r²SCAN's structures (with rVV10 in a layered host), with no spin–orbit coupling. Our own script unfolds their bands onto the host's. None of these functionals has the carriers' dynamical screening, which narrows a real doped crystal's gap, and only the hybrid has part of their exchange. The gap's narrowing by carriers missed our check: for Si in β-Ga₂O₃ and Zn in GaAs, HSE06 gave only about 12% of that inferred from measurements, and the meta-GGAs about 5%. For 11 isovalent dopants in tetrahedral hosts and In₂O₃, HSE06's change of gap, with the lattice free, always had the measured sign, and a median error of 0.02 eV, or 18% (15 to 34% in the meta-GGAs). It missed our check on the differences between one host's dopants. The array's shape matters. For 147 dopants in two shapes of cell, scaled to one concentration, r²SCAN's change of gap differed by a median of 0.012 eV (28% of it), and for one in ten by over 0.04 eV, or more than its own size. The edges are the host's own, at Γ and at Γ, and each is the mean of any states that the dopant splits, at one k-point of the cell. Its own states, a split-off one or another valley may lie further into the gap. To that is added the undoped host's change of gap, in r²SCAN, under the strain that would free the doped cell."], "members": [{"member": "1.04% of the O sites (7.5×10²⁰ cm⁻³)", "r²SCAN": -0.2, "TASK": -0.214, "LAK": -0.197}, {"member": "2.08% of the O sites (1.5×10²¹ cm⁻³)", "HSE06": -0.531, "r²SCAN": -0.39, "TASK": -0.42, "LAK": -0.384}, {"member": "3.12% of the O sites (2.2×10²¹ cm⁻³)", "HSE06": -0.778, "r²SCAN": -0.583, "TASK": -0.619, "LAK": -0.571}], "agreement": {"margin": 0.01, "all methods": {"on_each_member's_sign": {"agree": 3, "disagree": 0}, "on_each_pair's_order": {"agree": 3, "disagree": 0}}, "TASK against r²SCAN": {"on_each_member's_sign": {"agree": 3, "disagree": 0}, "on_each_pair's_order": {"agree": 3, "disagree": 0}, "mean_difference": -0.0267, "mean_absolute_difference_as_percent_of_the_mean_size": 6.8, "mean_absolute_difference_in_changes_between_members_as_percent_of_their_mean_size": 5.7}, "LAK against r²SCAN": {"on_each_member's_sign": {"agree": 3, "disagree": 0}, "on_each_pair's_order": {"agree": 3, "disagree": 0}, "mean_difference": 0.007, "mean_absolute_difference_as_percent_of_the_mean_size": 1.8, "mean_absolute_difference_in_changes_between_members_as_percent_of_their_mean_size": 2.3}, "HSE06 against r²SCAN": {"on_each_member's_sign": {"agree": 2, "disagree": 0}, "on_each_pair's_order": {"agree": 1, "disagree": 0}, "mean_difference": -0.168, "mean_absolute_difference_as_percent_of_the_mean_size": 34.5, "mean_absolute_difference_in_changes_between_members_as_percent_of_their_mean_size": 28.0}}}, {"quantity": "the Fermi level's depth into the conduction band, in eV", "methods_and_checks": ["Plane-wave PAW calculations in VASP 6.6.1 (our patched build) of ordered supercells with the undoped lattice, on r²SCAN's structures (with rVV10 in a layered host), with no spin–orbit coupling. Our own script unfolds their bands onto the host's. The rise of the absorption edge, or of the Fermi level over the valence edge, missed our check: for 10 donors in oxides and GaN, HSE06's was always above the measured one, by a median of 0.24 eV, or 82%, and the meta-GGAs' by 0.23 to 0.29 eV. It had the right order in 39 of the 41 pairs of one lab's samples that differ by over 0.05 eV. Between two shapes of cell, for 120 donors and acceptors in r²SCAN, the dopant's effect on the Fermi level differed by a median of 0.006 eV (2% of its depth), and for one in ten by over 0.04 eV (9%). Its effect on the mass differed by under 4% of the mass for nine in ten."], "members": [{"member": "1.04% of the O sites (7.5×10²⁰ cm⁻³)", "r²SCAN": 0.878, "TASK": 0.811, "LAK": 0.853}, {"member": "2.08% of the O sites (1.5×10²¹ cm⁻³)", "HSE06": 1.318, "r²SCAN": 1.255, "TASK": 1.181, "LAK": 1.23}, {"member": "3.12% of the O sites (2.2×10²¹ cm⁻³)", "HSE06": 1.563, "r²SCAN": 1.482, "TASK": 1.395, "LAK": 1.454}], "agreement": {"margin": 0.03, "all methods": {"on_each_member's_sign": {"agree": 3, "disagree": 0}, "on_each_pair's_order": {"agree": 3, "disagree": 0}}, "TASK against r²SCAN": {"on_each_member's_sign": {"agree": 3, "disagree": 0}, "on_each_pair's_order": {"agree": 3, "disagree": 0}, "mean_difference": -0.076, "mean_absolute_difference_as_percent_of_the_mean_size": 6.3, "mean_absolute_difference_in_changes_between_members_as_percent_of_their_mean_size": 3.3}, "LAK against r²SCAN": {"on_each_member's_sign": {"agree": 3, "disagree": 0}, "on_each_pair's_order": {"agree": 3, "disagree": 0}, "mean_difference": -0.026, "mean_absolute_difference_as_percent_of_the_mean_size": 2.2, "mean_absolute_difference_in_changes_between_members_as_percent_of_their_mean_size": 0.5}, "HSE06 against r²SCAN": {"on_each_member's_sign": {"agree": 2, "disagree": 0}, "on_each_pair's_order": {"agree": 1, "disagree": 0}, "mean_difference": 0.072, "mean_absolute_difference_as_percent_of_the_mean_size": 5.3, "mean_absolute_difference_in_changes_between_members_as_percent_of_their_mean_size": 7.9}}}, {"quantity": "the electrons' optical mass, in free electron masses", "methods_and_checks": ["Plane-wave PAW calculations in VASP 6.6.1 (our patched build) of ordered supercells with the undoped lattice, on r²SCAN's structures (with rVV10 in a layered host), with no spin–orbit coupling. Our own script unfolds their bands onto the host's. The masses missed our check against measured plasma energies: for 10 pairs of host and dopant, HSE06's median error was 32%, and the meta-GGAs' 19 to 34%. In HSE06, Mo in In₂O₃ got no mass, and counts as a miss. P in Ge was within 1%, Sn in In₂O₃ about 10% too light, C in GaAs 45% too heavy, and Nb in SrTiO₃ 65% too light. Two labs' masses for Al in ZnO themselves differ by a factor of 1.8. Between two shapes of cell, for 120 donors and acceptors in r²SCAN, the dopant's effect on the Fermi level differed by a median of 0.006 eV (2% of its depth), and for one in ten by over 0.04 eV (9%). Its effect on the mass differed by under 4% of the mass for nine in ten."], "members": [{"member": "1.04% of the O sites (7.5×10²⁰ cm⁻³)", "r²SCAN": 0.421, "TASK": 0.439, "LAK": 0.424}, {"member": "2.08% of the O sites (1.5×10²¹ cm⁻³)", "HSE06": 0.458, "r²SCAN": 0.494, "TASK": 0.503, "LAK": 0.493}, {"member": "3.12% of the O sites (2.2×10²¹ cm⁻³)", "HSE06": 0.553, "r²SCAN": 0.607, "TASK": 0.619, "LAK": 0.605}], "agreement": {"margin": 0.04, "all methods": {"on_each_member's_sign": {"agree": 3, "disagree": 0}, "on_each_pair's_order": {"agree": 3, "disagree": 0}}, "TASK against r²SCAN": {"on_each_member's_sign": {"agree": 3, "disagree": 0}, "on_each_pair's_order": {"agree": 3, "disagree": 0}, "mean_difference": 0.013, "mean_absolute_difference_as_percent_of_the_mean_size": 2.6, "mean_absolute_difference_in_changes_between_members_as_percent_of_their_mean_size": 4.8}, "LAK against r²SCAN": {"on_each_member's_sign": {"agree": 3, "disagree": 0}, "on_each_pair's_order": {"agree": 3, "disagree": 0}, "mean_difference": 0.0, "mean_absolute_difference_as_percent_of_the_mean_size": 0.4, "mean_absolute_difference_in_changes_between_members_as_percent_of_their_mean_size": 2.7}, "HSE06 against r²SCAN": {"on_each_member's_sign": {"agree": 2, "disagree": 0}, "on_each_pair's_order": {"agree": 1, "disagree": 0}, "mean_difference": -0.045, "mean_absolute_difference_as_percent_of_the_mean_size": 8.2, "mean_absolute_difference_in_changes_between_members_as_percent_of_their_mean_size": 15.9}}}, {"quantity": "the electrons' optical mass over that of the undoped host's rigid bands with as many, less one, in %", "methods_and_checks": ["Plane-wave PAW calculations in VASP 6.6.1 (our patched build) of ordered supercells with the undoped lattice, on r²SCAN's structures (with rVV10 in a layered host), with no spin–orbit coupling. Our own script unfolds their bands onto the host's. Between two shapes of cell, for 120 donors and acceptors in r²SCAN, the dopant's effect on the Fermi level differed by a median of 0.006 eV (2% of its depth), and for one in ten by over 0.04 eV (9%). Its effect on the mass differed by under 4% of the mass for nine in ten."], "members": [{"member": "1.04% of the O sites (7.5×10²⁰ cm⁻³)", "r²SCAN": 2.0, "TASK": 3.0, "LAK": 2.0}, {"member": "2.08% of the O sites (1.5×10²¹ cm⁻³)", "HSE06": -3.0, "r²SCAN": 1.0, "TASK": 1.0, "LAK": 1.0}, {"member": "3.12% of the O sites (2.2×10²¹ cm⁻³)", "HSE06": 4.0, "r²SCAN": 9.0, "TASK": 10.0, "LAK": 10.0}], "agreement": {"margin": 8.0, "all methods": {"on_each_member's_sign": {"agree": 0, "disagree": 0, "too_close_to_tell": 3}, "on_each_pair's_order": {"agree": 0, "disagree": 0, "too_close_to_tell": 3}}, "TASK against r²SCAN": {"on_each_member's_sign": {"agree": 1, "disagree": 0, "too_close_to_tell": 2}, "on_each_pair's_order": {"agree": 0, "disagree": 0, "too_close_to_tell": 3}, "mean_difference": 0.667, "mean_absolute_difference_as_percent_of_the_mean_size": null, "mean_absolute_difference_in_changes_between_members_as_percent_of_their_mean_size": null}, "LAK against r²SCAN": {"on_each_member's_sign": {"agree": 1, "disagree": 0, "too_close_to_tell": 2}, "on_each_pair's_order": {"agree": 0, "disagree": 0, "too_close_to_tell": 3}, "mean_difference": 0.333, "mean_absolute_difference_as_percent_of_the_mean_size": null, "mean_absolute_difference_in_changes_between_members_as_percent_of_their_mean_size": null}, "HSE06 against r²SCAN": {"on_each_member's_sign": {"agree": 0, "disagree": 0, "too_close_to_tell": 2}, "on_each_pair's_order": {"agree": 0, "disagree": 0, "too_close_to_tell": 1}, "mean_difference": -4.5, "mean_absolute_difference_as_percent_of_the_mean_size": null, "mean_absolute_difference_in_changes_between_members_as_percent_of_their_mean_size": null}}}, {"quantity": "the rise of the vertical absorption edge with electrons, at the undoped lattice, in eV", "methods_and_checks": ["Plane-wave PAW calculations in VASP 6.6.1 (our patched build) of ordered supercells with the undoped lattice, on r²SCAN's structures (with rVV10 in a layered host), with no spin–orbit coupling. Our own script unfolds their bands onto the host's. None of these functionals has the carriers' dynamical screening, which narrows a real doped crystal's gap, and only the hybrid has part of their exchange. The rise of the absorption edge, or of the Fermi level over the valence edge, missed our check: for 10 donors in oxides and GaN, HSE06's was always above the measured one, by a median of 0.24 eV, or 82%, and the meta-GGAs' by 0.23 to 0.29 eV. It had the right order in 39 of the 41 pairs of one lab's samples that differ by over 0.05 eV."], "members": [{"member": "1.04% of the O sites (7.5×10²⁰ cm⁻³)", "r²SCAN": 1.017, "TASK": 0.941, "LAK": 0.996}, {"member": "2.08% of the O sites (1.5×10²¹ cm⁻³)", "HSE06": 1.405, "r²SCAN": 1.481, "TASK": 1.383, "LAK": 1.464}, {"member": "3.12% of the O sites (2.2×10²¹ cm⁻³)", "HSE06": 1.642, "r²SCAN": 1.755, "TASK": 1.641, "LAK": 1.74}], "agreement": {"margin": 0.03, "all methods": {"on_each_member's_sign": {"agree": 3, "disagree": 0}, "on_each_pair's_order": {"agree": 3, "disagree": 0}}, "TASK against r²SCAN": {"on_each_member's_sign": {"agree": 3, "disagree": 0}, "on_each_pair's_order": {"agree": 3, "disagree": 0}, "mean_difference": -0.096, "mean_absolute_difference_as_percent_of_the_mean_size": 6.8, "mean_absolute_difference_in_changes_between_members_as_percent_of_their_mean_size": 5.1}, "LAK against r²SCAN": {"on_each_member's_sign": {"agree": 3, "disagree": 0}, "on_each_pair's_order": {"agree": 3, "disagree": 0}, "mean_difference": -0.0177, "mean_absolute_difference_as_percent_of_the_mean_size": 1.2, "mean_absolute_difference_in_changes_between_members_as_percent_of_their_mean_size": 0.8}, "HSE06 against r²SCAN": {"on_each_member's_sign": {"agree": 2, "disagree": 0}, "on_each_pair's_order": {"agree": 1, "disagree": 0}, "mean_difference": -0.0945, "mean_absolute_difference_as_percent_of_the_mean_size": 5.8, "mean_absolute_difference_in_changes_between_members_as_percent_of_their_mean_size": 13.5}}}, {"quantity": "the lattice's mean linear strain over the dopants' density, in Å³", "methods_and_checks": ["r²SCAN in VASP 6.6.1 (our patched build): the stress of an ordered supercell, relaxed at the undoped lattice, over the host's stiffness. Against measured lattices, for 17 dopants in Si, Ge, diamond, GaAs, GaSb and two oxides, the median error in the strain over the dopants' density was 0.25 Å³, or 9%, with every sign right, which passed our check. In those oxides, Nb's in SrTiO₃ was 1% too large, and Sn's in In₂O₃ 37% too small. It has no layered host."], "members": [{"member": "1.04% of the O sites (7.5×10²⁰ cm⁻³)", "r²SCAN": 6.45}, {"member": "2.08% of the O sites (1.5×10²¹ cm⁻³)", "r²SCAN": 6.45}, {"member": "3.12% of the O sites (2.2×10²¹ cm⁻³)", "r²SCAN": 6.3}]}]}